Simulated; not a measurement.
{"formula": "CaCu4As2", "space_group": "R-3m", "property": "optical response and colour of a metal", "method": {"name": "r²SCAN", "program": "dft", "known_error": "In our tests on 21 metals, its reflectance near 633 nm missed the measured one by 4 percentage points in the median, but by 19 to 28 in copper, TiN and AuAl₂, and in an earlier test by 38 in VN."}, "notes": ["The spectrum is that of independent particles, without local fields or spin–orbit coupling. The free electrons' damping isn't calculated, but taken as 0.1 eV. The transitions between bands are smeared by 0.1 eV, and their lifetimes, which would smooth peaks and dips, are left out.", "A reflectance is a flat surface's at normal incidence, and the colour is that of its mirror reflection in daylight. They and ε are means over polarisations. The film is free-standing and has that mean ε, and the sunlight is AM1.5G. The sphere is far smaller than the wavelength, and a value for a range is a mean over photon energy.", "r²SCAN puts the filled d bands of Cu too high, so any transitions from them begin too low, in a true metal by some tenths of an eV.", "The lowest plasmon is taken as the first energy at which ε₁ rises through zero with an ε₂ under 2, or under 5 if that zero is sharp. The strongest peak of energy loss can lie far higher. Over 8 eV ε₁ often grazes zero, so the plasmon can be many eV wide, and another zero could have counted. Its energy hasn't been tested against measurement.", "The remaining notes are on the crystal's structure and ground state.", "A real form can lie above another if it is made at high pressure or temperature. DFT can also misrank two forms, as r²SCAN puts rutile above anatase, and hcp Co above bcc."], "structure": {"cell": {"a": 4.12, "c": 22.65}, "sites": [["Ca", "3a", 0, 0, 0], ["Cu", "6c", 0, 0, 0.1449], ["Cu", "6c", 0, 0, 0.4386], ["As", "6c", 0, 0, 0.2523]], "relaxed_in": "r²SCAN", "starting_structure": "a calculated one from the Materials Project"}, "values": {"unscreened_plasma_energy_of_free_electrons_eV": 3.19, "least_unscreened_plasma_energy_over_polarisations_eV": 2.95, "polarisation_of_plasmon_and_onset": "across c", "lowest_plasmon_eV": 15.07, "interband_onset_eV": null, "reflectance_percent": {"450 nm": 43, "550 nm": 50, "633 nm": 50, "650 nm": 50}, "permittivity_at_633_nm": {"ε1": 9.7, "ε2": 22}, "interband_ε2": {"0.5 eV": 14, "0.75 eV": 4.5, "1 eV": 2.5, "1.25 eV": 3.7, "1.5 eV": 12, "2 eV": 21, "3 eV": 12, "5 eV": 7.5}, "colour_CIELAB": {"L*": 76, "a*": -2, "b*": 6, "C*": 6}, "sunlight_absorbed_by_an_opaque_piece_percent": 55, "daylight_through_a_10_nm_film_percent": 23, "width_of_hyperbolic_range_eV": 0.0, "absorption_of_a_small_sphere_in_water_um2_per_um3": {"400 to 700 nm": 14, "700 to 1350 nm": 2.6}, "mean_interband_ε2_from_800_to_2500_nm": 5.8}, "ground_state": {"method": "r²SCAN", "program": "dft", "energy_above_hull_meV_per_atom": 15, "magnetic_order": "none"}, "notes_on_the_results": {"notes": ["The free electrons' plasma energy is 3.19 eV (3.3 across c and 2.9 along c). The plasmon is given for light polarised across c, where the crystal conducts best. That polarisation's ε₁ first rises through zero at 0.85 eV, but with an ε₂ of 5.9 that is too damped to count as a plasmon. The lowest zero that is sharp, or has little loss, is the plasmon at 15.07 eV. By axis, the lowest plasmons are: none under 8 eV (a zero at 0.85 eV is too damped) across c and 0.79 eV along c.", "Up to 8 eV, the mean ε₂ of the transitions between bands has a local peak of 22 at 1.9 eV. For light polarised across c, the ε₂ of the transitions between bands is already over 1 at 0.3 eV, the lowest energy that is looked at, so no onset is given. A clear window, in which it stays under 1 just above the plasmon, is looked for only where the plasmon lies under 5 eV.", "At 633 nm, depending on the polarisation, it reflects 52% across c and 47% along c, a contrast of 4 points by the unrounded values.", "Between 0.5 and 5 eV, a small sphere of it in water absorbs with its most prominent peak at 0.76 eV, where its cross-section for each volume is 13 μm² per μm³ and ε is −1.8 + 3.2i for the polarisation that absorbs most. By 5 eV that cross-section has risen further, to 55. The sphere's plasmon needs ε₁ near −3.5 and a small ε₂.", "From 6.01 eV to 6.37 eV, ε₁ is negative for one polarisation and positive for another, and that is the widest of several such stretches. But to count as hyperbolic it has to be larger in size than ε₂ in both, and no such range is 0.05 eV wide. Within that stretch it comes nearest at 6.22 eV, where ε is 0.88 + 7.9i across c and −0.79 + 7.4i along c.", "The remaining notes are on the crystal's structure and ground state.", "The crystal lies 15 meV per atom above another structure of this formula, one built by analogy with a form of CaCu₄P₂, in space group P4_2/mnm."]}, "run_times": {"this_property": ["r²SCAN single point with independent-particle optics (7 atoms, 578 k-points, 39 empty bands): 28 min on 4 vCPUs (AMD EPYC)."]}}